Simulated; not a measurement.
{"formula": "Li3NiCoMnO6", "space_group": "C2", "property": "relaxed structure and ground state", "method": {"name": "HSEsol", "program": "dft", "in_general": "The crystal is relaxed with density functional theory in a plane-wave PAW code, using HSEsol, a hybrid of PBEsol with a quarter of exact exchange at short range, with spin. DFT starts from a learned potential's guess (PET-MAD or PET-OMat) where that lies near the starting structure, and from the starting structure too where the guess goes far. A few collinear magnetic orders are tried wherever a moment survives, and the relaxation keeps the starting symmetry unless such an order lowers it. All this is at 0 K, for perfectly ordered crystals, without zero-point energy, spin–orbit coupling, a Hubbard U or long-range dispersion forces. Here r²SCAN relaxes each crystal first and searches its magnetic orders. HSEsol then relaxes it again on a coarser k-mesh, and its energy is corrected to the usual mesh by the change that r²SCAN shows between the two. In HSE06, where we tested it, that leaves an error of about 2 meV per atom in an insulator, and up to 20 in a metal. Where both functionals give a crystal no moments and a gap of over 0.15 eV, and r²SCAN shows that the coarser mesh displaces its structure, that is corrected in the same way.", "caveats": ["The hcp Co that was compared keeps the crystal's symmetry. In our tests in HSE06, a state of its d orbitals with lower symmetry lay up to 0.11 eV per atom below that, though still above fcc Co.", "Elemental Ni's magnetic order and energy are in doubt, since its d orbitals have several states. In our tests in HSE06, a ferromagnet of lower symmetry lay 0.05 eV per atom below the cubic one that was compared.", "If this gap lies between the filled and the empty d levels of Co, a hybrid may overstate it, since in pyrite HSE06 sets such levels over 1 eV farther apart than GW does (Zhang and Jiang, 2021, Front. Chem. 9, 747972).", "HSEsol keeps HSE06's screening length, which HSE06's authors chose partly by its agreement with 13 solids' measured band gaps, and this crystal may have been among them.", "The real crystal has Ni, Co and Mn mixed on one site. This is an ordered model of it."]}, "structure": {"cell": {"a": 4.901, "b": 8.465, "c": 4.961, "beta": 109.36}, "sites": [["Li", "2a", 0, 0, 0], ["Li", "2a", 0, 0.3317, 0], ["Li", "2a", 0, 0.67, 0], ["Ni", "2b", 0, 0.1666, 0.5], ["Co", "2b", 0, 0.8331, 0.5], ["Mn", "2b", 0, 0.4993, 0.5], ["O", "4c", 0.2212, 0.6648, 0.7242], ["O", "4c", 0.2472, 0.4903, 0.2793], ["O", "4c", 0.2501, 0.3439, 0.7227]], "relaxed_in": "HSEsol", "starting_structure": "a calculated one from the Materials Project", "before_relaxation": {"space_group": "C2", "cell": {"a": 5.041, "b": 8.854, "c": 5.12, "beta": 108.85}, "sites": [["Li", "2a", 0, 0, 0], ["Li", "2a", 0, 0.3322, 0], ["Li", "2a", 0, 0.6652, 0], ["Ni", "2b", 0, 0.1656, 0.5], ["Co", "2b", 0, 0.8304, 0.5], ["Mn", "2b", 0, 0.4996, 0.5], ["O", "4c", 0.2273, 0.658, 0.7309], ["O", "4c", 0.2406, 0.496, 0.2742], ["O", "4c", 0.2451, 0.3435, 0.7255]]}}, "values": {"volume_Å3_per_atom": 8.09, "density_g_per_cm3": 4.95, "formation_energy_eV_per_atom": -1.888, "band_gap_eV": 3.42, "least_direct_gap_eV": 3.54, "magnetic_order": "antiferromagnetic", "net_spin_moment_μB_per_formula_unit": 0.0, "largest_atomic_spin_moment_μB": 2.61}, "notes_on_the_results": {"notes": ["Relaxed Li₃NiCoMnO₆: space group C2, 12 atoms in the primitive cell, 8.09 Å³ per atom, 4.95 g/cm³", "Neighbours: Li1, Li2 and Li3 have 6 O at 2.01 to 2.14 Å [LiO₆ octahedron, angles 82 to 98°]. Ni has 6 O (4 at 2.02 and 2 at 2.03 Å) [NiO₆ octahedron, angles 84 to 96°]. Co has 6 O (4 at 1.90 and 2 at 1.91 Å) [CoO₆ octahedron, angles 83 to 93°]. Mn has 6 O (2 at 1.88 and 4 at 1.89 Å) [MnO₆ octahedron, angles 84 to 93°]. O1, O2 and O3 have 1 Mn at 1.88 to 1.89 Å, 1 Co at 1.90 to 1.91 Å, 3 Li at 2.01 to 2.14 Å and 1 Ni at 2.02 to 2.03 Å. The shortest Li–Li distance is 2.79 Å, Ni–Mn 2.82 Å, Ni–Co 2.82 Å, Co–Mn 2.83 Å, Li–Co 2.84 Å, Li–Ni 2.85 Å and Li–Mn 2.85 Å.", "Formation energy: −1.888 eV per atom, from bcc Li (space group Im-3m), ferromagnetic fcc Ni (space group Fm-3m), ferromagnetic fcc Co (space group Fm-3m; HSEsol puts this form 172 meV per atom lower than hcp Co), antiferromagnetic δ-Mn (space group Im-3m, not its usual form) and O₂ molecules.", "Magnetism: antiferromagnetic, with no net moment. Spins are opposed in 2/3 of the Mn–Ni pairs at 2.83 Å. The spins form alternating (100) layers, 2.3 Å apart. The moments within atomic spheres, whose radii are about 0.4 of each atom's shortest bond and so grow with it, are Ni ±1.66, Mn ±2.61, O1 ±0.05, O2 ±0.05, O3 ±0.05 μB. r²SCAN searched the magnetic orders from 18 collinear starts, and its best with opposed spins was then relaxed in HSEsol, as were parallel spins. In HSEsol it lies 3.3 meV per Ni or Mn atom below them. In r²SCAN itself, the best order with opposed spins lies 6.8 meV per Ni or Mn atom below parallel spins.", "r²SCAN had relaxed the crystal to 8.32 Å³ per atom.", "The hcp Co that was compared keeps the crystal's symmetry. In our tests in HSE06, a state of its d orbitals with lower symmetry lay up to 0.11 eV per atom below that, though still above fcc Co. Elemental Ni's magnetic order and energy are in doubt, since its d orbitals have several states. In our tests in HSE06, a ferromagnet of lower symmetry lay 0.05 eV per atom below the cubic one that was compared.", "Band gap (HSEsol): 3.42 eV, indirect. The least direct gap is 3.54 eV. That is in the zone of the magnetic cell, which is twice as large as the crystal's primitive cell and folds its bands. If this gap lies between the filled and the empty d levels of Co, a hybrid may overstate it, since in pyrite HSE06 sets such levels over 1 eV farther apart than GW does (Zhang and Jiang, 2021, Front. Chem. 9, 747972). On this structure r²SCAN's gap is 1.77 eV, and its least direct gap is 1.81 eV."]}, "run_times": {"this_calculation": ["r²SCAN single point, 29 runs: from 4 s (12 atoms, 63 k-points, light settings) to 38 s (12 atoms, 100 k-points, spin-polarised) on 4 vCPUs, summing to 8.2 min.", "r²SCAN single point, 33 runs (spin-polarised): from 5 s (24 atoms, 32 k-points, light settings) to 34 s (24 atoms, 245 k-points) on 16 vCPUs, summing to 7.4 min.", "r²SCAN relaxation, 5 runs (spin-polarised): from 7 s (12 atoms, 100 k-points, 5 steps) to 43 s (12 atoms, 192 k-points, 9 steps) on 16 vCPUs, summing to 1.8 min.", "HSEsol single point, 6 runs (spin-polarised): from 56 s (12 atoms, 4×4×4 k-mesh) to 6.6 min (24 atoms, 32 k-points) on 16 vCPUs (AMD EPYC), summing to 15 min.", "PBEsol+U single point, 4 runs (spin-polarised): from 5 s (12 atoms, 3×3×3 k-mesh) to 9 s (24 atoms, 12 k-points) on 4 vCPUs (AMD EPYC), summing to 28 s.", "PBEsol+U search for the lowest filling of the orbitals (12 atoms, 3×3×3 k-mesh, spin-polarised, light settings): 88 s on 4 vCPUs (AMD EPYC).", "HSEsol relaxation, 2 runs (spin-polarised, 5 steps): 11 min (12 atoms, 4×4×4 k-mesh) and 12 min (24 atoms, 32 k-points) on 16 vCPUs.", "r²SCAN single point with band energies, 3 runs (24 atoms, 224 k-points, spin-polarised): from 19 s (bands at 10 k-points) to 31 s (bands at 121 k-points) on 16 vCPUs (AMD EPYC), summing to 75 s.", "HSEsol single point with band energies (24 atoms, 40 k-points, bands at 6 k-points, spin-polarised): 3.0 min on 16 vCPUs (AMD EPYC).", "Together these used 14 vCPU-hours."]}}